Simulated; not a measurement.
{"formula": "TiIrSi", "space_group": "P-62m", "property": "electric field gradients and quadrupole couplings", "method": {"name": "r²SCAN", "program": "dft", "known_error": "These runs use's own PAW data, which differ from the ground state's."}, "notes": ["The gradients are for atoms at rest. Vzz is the tensor's principal value of largest size. A coupling is the size of eQVzz/h, for the isotope's tabulated quadrupole moment Q (Stone, IAEA, INDC(NDS)-0833, 2021). A site's number counts its element's sites in the structure's order.", "Spin–orbit coupling is left out, which can move the gradients at and beside Ir. In our tests it moved some heavy elements' by next to nothing, and Bi's in Bi₂Se₃ by over half."], "caution": "Some of these results are doubtful; see the notes after them.", "values": {"sites": {"Ti": {"Vzz_1e21_V_per_m2": -0.63, "asymmetry": 0.19, "isotope": "49Ti", "quadrupole_coupling_size_MHz": 3.76, "highest_NQR_line_MHz": 0.804}, "Ir": {"Vzz_1e21_V_per_m2": 3.73, "asymmetry": 0.32, "Vzz_axis": "at right angles to c", "isotope": "191Ir", "quadrupole_coupling_size_MHz": 73.7, "highest_NQR_line_MHz": 37.5}, "Si1": {"Vzz_1e21_V_per_m2": -2.55, "asymmetry": 0.0}, "Si2": {"Vzz_1e21_V_per_m2": 0.74, "asymmetry": 0.0}}}, "structure": {"cell": {"a": 6.275, "c": 3.808}, "sites": [["Ti", "3f", 0.4262, 0, 0], ["Ir", "3g", 0.7474, 0, 0.5], ["Si", "1a", 0, 0, 0], ["Si", "2d", "1/3", "2/3", 0.5]], "relaxed_in": "r²SCAN", "starting_structure": "a calculated one from the Alexandria database"}, "ground_state": {"method": "r²SCAN", "program": "dft", "energy_above_hull_meV_per_atom": 28, "magnetic_order": "none"}, "notes_on_the_results": {"notes": ["By Löwdin's projections in the DFT code, Ir's d orbitals hold 8.05 electrons, and dxy + dx²−y² − (dxz + dyz)/2 − dz² is +0.03, with z along the axis of Vzz. These counts move charge from anions to cations, so they compare only between sites with like neighbours, and to about 0.03 electron. A positive imbalance makes Vzz more positive, but uneven p orbitals, which aren't counted, often outweigh it.", "The gradient at Ir is less sure than the known error says.", "At Ti, Si1 and Si2, a coarser mesh of k-points may change the gradient by up to a quarter, or by 0.04 × 10²¹ V/m² where it is small.", "The remaining notes are on the crystal's structure and ground state.", "The crystal lies 28 meV per atom above another structure of this formula, one from the Materials Project in space group Pnma."]}, "run_times": {"this_property": ["r²SCAN single point with electric field gradients (9 atoms, 3,718 k-points): 1.9 min on 4 vCPUs (Intel Xeon).", "r²SCAN single point with electric field gradients on a coarser k-mesh as a check (9 atoms, 1,700 k-points): 72 s on 4 vCPUs (Intel Xeon).", "r²SCAN single point (9 atoms, 832 k-points): 25 s on 4 vCPUs (AMD EPYC).", "Together these used 14 vCPU-minutes."]}}